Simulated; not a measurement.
{"formula": "BaFe12O19", "space_group": "P6_3/mmc", "property": "relaxed structure and ground state", "method": {"name": "r²SCAN+D4", "program": "dft", "in_general": "The crystal is relaxed with density functional theory in a plane-wave PAW code, using r²SCAN+D4, with spin. That is r²SCAN, a meta-GGA functional, with the D4 correction for dispersion forces. DFT starts from a learned potential's guess (PET-MAD or PET-OMat) where that lies near the starting structure, and from the starting structure too where the guess goes far. A few collinear magnetic orders are tried wherever a moment survives, and the relaxation keeps the starting symmetry unless such an order lowers it. All this is at 0 K, for perfectly ordered crystals, without zero-point energy, spin–orbit coupling or a Hubbard U. D4 adds an attraction between pairs of atoms, whose strength goes by their elements, their numbers of neighbours and their estimated charges, and a term for triples. For many elements the pairs' strength can change abruptly with the number of neighbours, which put steps of up to 40 meV per atom in the energies of their measured crystals as we scaled the cells. Such steps turned up with Be, Na, Mg, K, Ca, Cr, Mn, Fe, Co, Ni, Rb, Sr, Tc, Ru, Pd, In, Sn, Cs, Ba, Eu, Re, Os, Tl and Pb, though seldom with some of them. Smaller ones, of up to about 7 meV per atom, also turned up with some of the other elements, most often Mo and W."}, "notes": ["The dispersion term of r²SCAN+D4 can change abruptly with an atom's number of neighbours. As we scaled measured crystals' cells, this put steps of up to 39 meV per atom in the energies of some with Fe, and of up to 10 meV per atom in the energies of some with Ba. We didn't check this crystal or its elements' references for such a step. One could make its cell and energy wrong."], "structure": {"cell": {"a": 5.862, "c": 23.091}, "sites": [["Ba", "2c", "1/3", "2/3", 0.25], ["Fe", "2a", 0, 0, 0], ["Fe", "2b", 0, 0, 0.25], ["Fe", "4f", "1/3", "2/3", 0.5268], ["Fe", "4f", "1/3", "2/3", 0.6903], ["Fe", "12k", 0.1689, 0.3378, 0.1082], ["O", "4e", 0, 0, 0.1512], ["O", "4f", "1/3", "2/3", 0.0549], ["O", "6h", 0.818, 0.636, 0.25], ["O", "12k", 0.1575, 0.315, 0.5519], ["O", "12k", 0.4988, -0.0024, 0.1497]], "relaxed_in": "r²SCAN+D4", "starting_structure": "a measured one from the Crystallography Open Database", "before_relaxation": {"space_group": "P6_3/mmc", "cell": {"a": 5.865, "c": 23.099}, "sites": [["Ba", "2c", "1/3", "2/3", 0.25], ["Fe", "2a", 0, 0, 0], ["Fe", "2b", 0, 0, 0.25], ["Fe", "4f", "1/3", "2/3", 0.528], ["Fe", "4f", "1/3", "2/3", 0.6897], ["Fe", "12k", 0.1666, 0.3332, 0.1083], ["O", "4e", 0, 0, 0.1519], ["O", "4f", "1/3", "2/3", 0.0555], ["O", "6h", 0.812, 0.624, 0.25], ["O", "12k", 0.159, 0.318, 0.5523], ["O", "12k", 0.5, 0, 0.1493]]}}, "values": {"volume_Å3_per_atom": 10.74, "density_g_per_cm3": 5.37, "formation_energy_eV_per_atom": -1.831, "band_gap_eV": 0.87, "least_direct_gap_eV": 1.27, "magnetic_order": "ferrimagnetic", "net_spin_moment_μB_per_formula_unit": 20.0, "largest_atomic_spin_moment_μB": 3.82}, "measured": ["Measured at an unlisted temperature: a = 5.865 Å and c = 23.099 Å (Collomb et al., Journal of Magnetism and Magnetic Materials, 1986; COD 1008328). The relaxed volume is 0.1% smaller. In the measured cell, the relaxed fractional coordinates put every atom within 0.07 Å of its measured place."], "notes_on_the_results": {"notes": ["Relaxed BaFe₁₂O₁₉: space group P6_3/mmc, 64 atoms in the primitive cell, 10.74 Å³ per atom, 5.37 g/cm³", "Neighbours: Ba has 12 O (6 at 2.86 and 6 at 2.94 Å) [BaO₁₂ anticuboctahedron]. Fe1, Fe4 and Fe5 have 6 O at 1.93 to 2.11 Å [FeO₆ octahedron, angles 80 to 99°]. Fe2 has 5 O (3 at 1.85 and 2 at 2.28 Å) [distorted FeO₅ trigonal bipyramid]. Fe3 has 4 O (3 at 1.88 and 1 at 1.89 Å) [FeO₄ tetrahedron]. O1 has 4 Fe (3 at 1.98 and 1 at 2.28 Å). O2 and O4 have 4 Fe at 1.88 to 2.11 Å. O3 has 3 Fe (1 at 1.85 and 2 at 2.07 Å) and 2 Ba at 2.94 Å. O5 has 3 Fe (2 at 1.93 and 1 at 1.94 Å) and 1 Ba at 2.86 Å. The shortest Fe–Fe distance is 2.76 Å and Ba–Fe 3.38 Å.", "Formation energy: −1.831 eV per atom, from bcc Ba (space group Im-3m), ferromagnetic bcc Fe (space group Im-3m) and O₂ molecules.", "Magnetism: ferrimagnetic, with a net moment of 20.00 μB per formula unit (μ₀M = 0.678 T). Spins are parallel out to 3.03 Å, and opposed in all of the Fe1–Fe3 pairs at 3.44 Å and in all of the Fe3–Fe5 pairs at 3.48 Å. The moments within atomic spheres, whose radii are about 0.4 of each atom's shortest bond and so grow with it, are Fe1 3.82, Fe2 3.55, Fe3 −3.54, Fe4 −3.67, Fe5 3.77, O1 0.42, O2 0.11, O3 0.05, O4 0.09, O5 0.20 μB.", "This is the lowest state found from 89 collinear starts. On the structure relaxed from parallel spins, rougher runs with fewer k-points give the states these energies in meV per Fe, by the share of pairs that are opposed: this order (none of Fe4–Fe4 at 2.77 Å, none of Fe5–Fe5 at 2.94 Å, all of Fe1–Fe3 at 3.49 Å, all of Fe4–Fe5 at 3.52 Å, all of Fe2–Fe4 at 3.70 Å and none of Fe5–Fe5 at 5.33 Å), −331; all of Fe4–Fe4 at 2.77 Å, none of Fe5–Fe5 at 2.94 Å, all of Fe1–Fe3 at 3.49 Å, all of Fe4–Fe5 at 3.52 Å, half of Fe2–Fe4 at 3.70 Å and none of Fe5–Fe5 at 5.33 Å, −309; none of Fe4–Fe4 at 2.77 Å, none of Fe5–Fe5 at 2.94 Å, all of Fe1–Fe3 at 3.49 Å, all of Fe4–Fe5 at 3.52 Å, none of Fe2–Fe4 at 3.70 Å and none of Fe5–Fe5 at 5.33 Å, −290; parallel, 0. With each relaxed and with the full k-points, this state lies 353 meV per Fe below parallel spins. The list leaves out further states, from −288 up.", "Band gap (r²SCAN+D4): 0.87 eV, from the top of the valence bands at a point near k = (0.05, 0, 0) in the majority spin to the bottom of the conduction bands at Γ in the other. At their nearest, the two edges' k-points lie 0.06 Å⁻¹ apart. The least direct gap within one spin is 1.27 eV, at Γ. Here k is in the reciprocal axes of the conventional cell."]}, "run_times": {"this_calculation": ["The learned potential PET-OMat, first guess at the structure, which DFT may not use (64 atoms): 13 s on 4 vCPUs (Intel Xeon).", "r²SCAN+D4 single point, 93 runs: from 13 s (64 atoms, 50 k-points, light settings) to 4.2 min (64 atoms, 50 k-points, spin-polarised, light settings) on 16 vCPUs, summing to 98 min.", "r²SCAN+D4 relaxation, 3 runs (64 atoms, 50 k-points, spin-polarised): from 60 s (5 steps) to 2.9 min (10 steps) on 16 vCPUs (AMD EPYC), summing to 5.0 min.", "r²SCAN+D4 single point with band energies, 3 runs (64 atoms, 98 k-points, spin-polarised): from 87 s (bands at 46 k-points) to 98 s (bands at 14 k-points) on 16 vCPUs, summing to 4.7 min.", "Together these used 29 vCPU-hours."]}}